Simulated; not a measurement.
{"formula": "ZrO2", "space_group": "P2_1/c", "property": "the elastic constants, and the bulk, shear and Young's moduli", "method": {"name": "small strains, starting from the crystal as relaxed in BLYP", "program": "our DFT code", "run_in": "BLYP", "as_run": ["Our DFT code strained the relaxed crystal, in BLYP."], "in_general": "The cell is strained slightly along each independent direction, its atoms are relaxed, and the elastic constants are read from the stresses, in the ground state's own method and magnetic order. The moduli are Hill's means for a dense polycrystal at 0 K. They say how a perfect crystal gives at first, and nothing of when it yields or breaks. Our DFT code, VASP or ABINIT gives the forces and stresses, and our own scripts fit the constants to them. Outside our DFT code they also relax the atoms, and they correct VASP's stress for its cutoff."}, "notes": ["Our DFT code strained the relaxed crystal, in BLYP."], "values": {"bulk_modulus_in_GPa": 180, "shear_modulus_in_GPa": 83, "Young's_modulus_in_GPa": 216}, "structure": {"cell": {"a": 5.245, "b": 5.272, "c": 5.45, "beta": 99.6}, "sites": [["Zr", "4e", 0.2258, 0.0431, 0.2894], ["O", "4e", 0.047, 0.7439, 0.5282], ["O", "4e", 0.4378, 0.1801, 0.6443]], "relaxed_in": "BLYP", "starting_structure": "a measured one from the Crystallography Open Database"}, "notes_on_the_results": {"notes": ["Elastic constants in GPa (atoms relaxed under strains of about 1%, x along a and y in the plane of a and b): C₁₁ = 312, C₁₂ = 135, C₁₃ = 102, C₂₂ = 323, C₂₃ = 128, C₃₃ = 271, C₄₄ = 64.6, C₅₅ = 77.8, C₆₆ = 106, C₁₅ = 35.7, C₂₅ = 1.7, C₃₅ = −12.3, C₄₆ = −7.3.", "A polycrystal, by Hill's mean: bulk modulus 180 GPa, shear modulus 82.9 GPa, Young's modulus 216 GPa, Poisson's ratio 0.30."]}, "run_times": {"this_calculation": ["Our DFT code, BLYP relaxation in a fixed cell for the elastic constants, 5 runs (12 atoms, 126 k-points): from 9 s (1 step) to 22 s (7 steps) on 4 vCPUs, summing to 88 s.", "Our DFT code, BLYP relaxation in a fixed cell for the elastic constants, 4 runs (12 atoms, 126 k-points): from 15 s to 16 s (both of those: 5 steps) on 16 vCPUs (Intel Xeon), summing to 62 s.", "Together these used 22 vCPU-minutes."]}}